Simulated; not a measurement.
{"formula": "Cs2U2O5F2", "space_group": "C2/m", "property": "magnetic ordering temperature, exchange couplings and magnons", "method": {"name": "r²SCAN+U (U = 1 eV on uranium) fit to collinear orders' energies, with a classical Monte Carlo", "program": "The DFT code and UppASD 6.0.2", "known_error": "Our tests had too few crystals with such spins to give its error."}, "notes": ["The couplings are from the energies of collinear orders, with the relaxed crystal held. 14 runs were made, in cells of up to 22 atoms. The k-meshes have 24 to 48 points.", "The Curie–Weiss temperature is much rougher than an ordering temperature, and can have the wrong sign where couplings compete.", "With the same couplings, quantum spins S would have mean-field and Curie–Weiss temperatures (S + 1)/S times as large as these classical ones.", "With a U the couplings and magnons may still be too strong. Classical spins order too low, which can hide that in the temperature.", "The remaining notes are on the crystal's structure and ground state.", "The ground state's moments on uranium are the spins alone, without the orbital moments that spin–orbit coupling brings. The real moments on uranium, and their order, may be quite different, or they may vanish.", "In our tests on UO₂, CeO₂ and CeF₃, the gap in r²SCAN+U was about 1 to 3 eV too narrow (against the measured gaps in Chen and Kaltsoyannis, J. Phys. Chem. C 126, 11426, 2022; Lukens et al., Chemical Science, 2023; and Itoh et al., Journal of Luminescence, 2009).", "With spin–orbit coupling a gap in r²SCAN+U is usually too narrow, so it needn't be nearer the real one than the gap without.", "r²SCAN+U can choose the wrong magnetic order, or give one to a crystal that really has none."], "caution": "Some of these results are doubtful; see the notes after them.", "structure": {"cell": {"a": 14.408, "b": 4.343, "c": 7.826, "beta": 112.85}, "sites": [["Cs", "4i", 0.3951, 0, 0.5835], ["U", "4i", 0.1502, 0, 0.0051], ["O", "2a", 0, 0, 0], ["O", "4i", 0.2026, 0, 0.2686], ["O", "4i", 0.3118, 0, 0.0068], ["F", "4i", 0.0823, 0, 0.7034]], "relaxed_in": "r²SCAN+U (U = 1 eV on uranium)", "starting_structure": "a calculated one, made by putting other elements into a structure from the Materials Project or the Crystallography Open Database and relaxing it with the learned potential PET-OMat"}, "values": {"neel_temperature_K": null}, "ground_state": {"method": "r²SCAN+U", "program": "dft", "energy_above_hull_meV_per_atom": 37, "magnetic_order": "antiferromagnetic"}, "notes_on_the_results": {"notes": ["Because of the f moments of U, none of the figures below is given as a value.", "They are fitted to E = −Σ J e·e over pairs of unit vectors, so a positive J favours parallel spins. There are 6 couplings, out to 7.5 Å, which take in those of longer bonds. Of the couplings, 2 are too small to tell from none, and taken as none. The fit has no separate term for one bond within that reach, at 7.13 Å, so its coupling is either missing or taken in by others. The fit misses the energies by 0.02 meV per spin, where those energies span 5.0 meV per spin. The spins are U 1.0 μB, by the orders' net moments. Spin–orbit coupling is left out, and the functional describes the f moments of U badly, so what follows may be far from the truth.", "The chief couplings in meV, each with the first atom's number of such neighbours and how their spins lie: U–U −1.48 (2 at 3.63 Å, opposed), −2.00 (1 at 4.30 Å, opposed), +0.23 (2 at 4.34 Å, parallel), −0.02 (2 at 6.11 Å, opposed).", "All of one atom's couplings add up to: U +5.45 meV. In such a sum each counts as positive where it favours this order. In the model, parallel spins lie 5.0 meV per spin above this order, with the structure held.", "In the model this order is stable against every small turn, so no spiral, canting or other order lies lower.", "In a classical Monte Carlo (UppASD) it orders at 8.3 K, against 21 K in mean field. In one direction its order has next to no stiffness, since its layers or chains are hardly coupled or since couplings cancel, and a lone layer or chain of such spins never quite orders. So the Monte Carlo's figure is only an estimate: the temperature at which the order spreads across the finite sample that was simulated, or across one of its layers. Whether and where the real crystal orders would depend on its anisotropy and on quantum fluctuations, which are left out. The Curie–Weiss temperature is −18 K for these classical spins.", "Magnons, by UppASD's linear spin-wave theory without anisotropy: their band is 11 meV wide, and long waves travel at 5.4 km/s in the fastest direction. The long waves' speed in the slowest direction couldn't be settled."]}, "run_times": {"this_property": ["r²SCAN+U single point, 5 runs (spin-polarised): from 83 s to 2.9 min (both of those: 22 atoms, 24 k-points) on 4 vCPUs (Intel Xeon), summing to 10 min.", "r²SCAN+U single point, 9 runs (22 atoms, spin-polarised): from 24 s (3×3×3 k-mesh) to 50 s (36 k-points) on 16 vCPUs (Intel Xeon), summing to 5.0 min.", "UppASD, classical Heisenberg Monte Carlo temperature scan with the model's ground state and spin waves (2 spins and 7 couplings per cell, supercells of some thousands of spins): 30 s on 16 vCPUs (AMD EPYC).", "Together these used 2.2 vCPU-hours."]}}